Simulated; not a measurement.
{"formula": "Tl2NiSnO6", "space_group": "C2", "property": "effective masses", "method": {"name": "r²SCAN+U without spin–orbit coupling or phonons, as the bare bands' conductivity masses, averaged over each edge's carriers at 300 K", "program": "The DFT code and BoltzTraP2 26.3.1"}, "notes": ["A carrier's mass is the harmonic mean over directions.", "The distance to the next band is the least at one k-point, among the states within 0.1 eV of the edge.", "The masses are averaged over magnetic domains.", "The moments are held in their order, which a real crystal may have lost at 300 K. Another order, even of nearly the same energy, can halve or double a heavy mass.", "These masses can depend strongly on the U, and with the same U two codes differed by a quarter in one of our tests. Real carriers in such a crystal may hop as small polarons, which are left out.", "The remaining notes are on the crystal's structure and ground state.", "In our tests on oxides of divalent Mn or Ni, the gap in r²SCAN with a U was mostly too narrow, by up to 1.8 eV.", "r²SCAN+U can choose the wrong magnetic order, or give one to a crystal that really has none."], "caution": "Some of these results are doubtful; see the notes after them.", "values": {"electron_mass_mₑ": 0.2, "electron_masses_by_direction_mₑ": {"at 4° from the normal to the bc plane": 0.22, "across that direction": 0.19}, "electron_density_of_states_mass_mₑ": 0.19, "effective_density_of_conduction_states_at_300_K_per_cm3": 2.1e+18, "distance_to_the_next_conduction_band_of_its_spin_eV": 2.28, "hole_mass_mₑ": 3.3, "hole_masses_by_direction_mₑ": {"along b": 1.7, "at 2° from c": 3.4, "at 2° from the normal to the bc plane": 40}, "hole_density_of_states_mass_mₑ": 5.7, "effective_density_of_valence_states_at_300_K_per_cm3": 3.4e+20, "distance_to_the_next_valence_band_of_its_spin_eV": 0.23}, "structure": {"cell": {"a": 9.671, "b": 5.601, "c": 5.385, "beta": 122.9}, "sites": [["Tl", "4c", 0.2499, 0, 0.2201], ["Ni", "2a", 0, 0.4874, 0], ["Sn", "2b", 0, 0.987, 0.5], ["O", "4c", 0.0759, 0.2402, 0.8231], ["O", "4c", 0.0764, 0.7378, 0.8302], ["O", "4c", 0.2435, 0.9675, 0.6034]], "relaxed_in": "r²SCAN+U (U = 2.4 eV on Ni)", "starting_structure": "a calculated one from the Alexandria database"}, "ground_state": {"method": "r²SCAN+U", "program": "dft", "energy_above_hull_meV_per_atom": 52, "magnetic_order": "antiferromagnetic"}, "notes_on_the_results": {"notes": ["The gap of these bands, 0.28 eV, is well under HSE06's, 1.09, but HSE06 can overstate the gaps of such compounds, so either may be the nearer.", "The real crystal may be a metal, without these band edges.", "The magnetic cell is twice as large as the crystal's primitive cell. That folds the bands, so the next band can be the same one, brought from another wavevector."], "on_the_method": {"known_error": "We have no test on magnets or on bands as narrow as its holes', whose masses depend strongly on the functional and the U, and whose real carriers often hop as small polarons."}}, "run_times": {"this_property": ["r²SCAN+U single point with band energies, 5 runs (20 atoms, 384 k-points, spin-polarised): from 2.0 min (bands at 320 k-points) to 4.4 min (bands at 299 k-points) on 16 vCPUs, summing to 16 min.", "BoltzTraP2, band interpolation and Boltzmann transport (20 atoms, 8 bands, 639 irreducible k-points): 12 s on 4 vCPUs (AMD EPYC).", "Together these used 4.2 vCPU-hours."]}}